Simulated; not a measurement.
{"formula": "FeSb2S4", "space_group": "Pnma", "property": "relaxed structure and ground state", "method": {"name": "PBE0", "program": "dft", "in_general": "The crystal is relaxed with density functional theory in a plane-wave PAW code, using PBE0, a hybrid functional with a quarter of exact exchange, with spin. DFT starts from a learned potential's guess (PET-MAD or PET-OMat) where that lies near the starting structure, and from the starting structure too where the guess goes far. A few collinear magnetic orders are tried wherever a moment survives, and the relaxation keeps the starting symmetry unless such an order lowers it. All this is at 0 K, for perfectly ordered crystals, without zero-point energy, spin–orbit coupling, a Hubbard U or long-range dispersion forces. Here r²SCAN relaxes each crystal first and searches its magnetic orders. PBE0 then relaxes it again on a coarser k-mesh, and its energy is corrected to the usual mesh by the change that r²SCAN shows between the two. In HSE06, where we tested it, that leaves an error of about 2 meV per atom in an insulator, and up to 20 in a metal. Where both functionals give a crystal no moments and a gap of over 0.15 eV, and r²SCAN shows that the coarser mesh displaces its structure, that is corrected in the same way."}, "caution": "Some of these results are doubtful; see the notes after them.", "values": {"volume_Å3_per_atom": 22.98, "density_g_per_cm3": 4.41, "formation_energy_eV_per_atom": -0.418, "band_gap_eV": 2.64, "magnetic_order": "antiferromagnetic", "net_spin_moment_μB_per_formula_unit": 0.0, "largest_atomic_spin_moment_μB": 3.55}, "structure": {"cell": {"a": 11.657, "b": 3.765, "c": 14.663}, "sites": [["Fe", "4c", 0.1773, 0.25, 0.1641], ["Sb", "4c", 0.046, 0.25, 0.6224], ["Sb", "4c", 0.3544, 0.25, 0.4451], ["S", "4c", 0.0676, 0.25, 0.3108], ["S", "4c", 0.2045, 0.25, 0.7275], ["S", "4c", 0.2722, 0.25, 0.008], ["S", "4c", 0.4515, 0.25, 0.5941]], "relaxed_in": "PBE0", "starting_structure": "a measured one from the Crystallography Open Database", "before_relaxation": {"space_group": "Pnma", "cell": {"a": 11.401, "b": 3.758, "c": 14.148}, "sites": [["Fe", "4c", 0.1834, 0.25, 0.1652], ["Sb", "4c", 0.0388, 0.25, 0.6145], ["Sb", "4c", 0.3554, 0.25, 0.4371], ["S", "4c", 0.078, 0.25, 0.3158], ["S", "4c", 0.1955, 0.25, 0.7298], ["S", "4c", 0.2764, 0.25, 0.0055], ["S", "4c", 0.4506, 0.25, 0.5954]]}}, "measured": ["Measured at an unlisted temperature: a = 11.401 Å, b = 3.758 Å and c = 14.148 Å (Lemoine et al., Acta Crystallographica C, 1991; COD 9011372). The relaxed volume is 6.2% larger. In the measured cell, the relaxed fractional coordinates put every atom within 0.14 Å of its measured place."], "notes_on_the_results": {"notes": ["Relaxed FeSb₂S₄: space group Pnma, 28 atoms in the primitive cell, 22.98 Å³ per atom, 4.41 g/cm³", "Neighbours: Fe has 6 S at 2.50 to 2.62 Å [FeS₆ octahedron, angles 84 to 97°]. Sb1 has 5 S (1 at 2.41, 2 at 2.50 and 2 at 3.29 Å) [SbS₃ trigonal pyramid; 1 more S at 3.72 Å]. Sb2 has 5 S (1 at 2.46, 2 at 2.56 and 2 at 3.00 Å). S1 has 2 Sb at 2.50 Å and 1 Fe at 2.50 Å. S2 has 1 Sb at 2.41 Å and 2 Fe at 2.51 Å. S3 has 1 Fe at 2.54 Å and 4 Sb (2 at 2.56 and 2 at 3.29 Å). S4 has 3 Sb (1 at 2.46 and 2 at 3.00 Å) and 2 Fe at 2.62 Å. The shortest Fe–Sb distance is 3.74 Å, Fe–Fe 3.76 Å and Sb–Sb 3.76 Å.", "The strongest bonds, judged by their lengths, form layers, and the shortest contact between those is Sb–S at 3.00 Å. The longer bonds between the layers would make it count as three-dimensional if all were about 0.1 Å shorter, so calling it layered says little about how firmly the layers hold.", "Formation energy: −0.418 eV per atom, from ferromagnetic bcc Fe (space group Im-3m), rhombohedral Sb (space group R-3m) and orthorhombic S₈ (space group Fddd).", "Magnetism: antiferromagnetic, with no net moment. Spins are opposed in all of the Fe–Fe pairs at 3.76 Å. The moments within atomic spheres, whose radii are about 0.4 of each atom's shortest bond and so grow with it, are Fe ±3.55 μB. r²SCAN searched the magnetic orders from 11 collinear starts, and its best with opposed spins was then relaxed in PBE0, as were parallel spins. In PBE0 it lies 9.9 meV per Fe below them. In r²SCAN itself, the best order with opposed spins lies 30 meV per Fe below parallel spins.", "r²SCAN had relaxed the crystal to 22.35 Å³ per atom.", "Band gap (PBE0): 2.64 eV on the run's own k-mesh. The search for edges between its points didn't find this state of the orbitals again, so the gap may be smaller."], "on_the_method": {"caveats": ["The search for edges between its points didn't find this state of the orbitals again, so the gap may be smaller."]}}, "run_times": {"this_calculation": ["The learned potential PET-OMat, first guess at the structure, which DFT may not use (28 atoms): 8 s on 4 vCPUs (Intel Xeon).", "r²SCAN single point, 4 runs: from 11 s (28 atoms, 24 k-points, light settings) to 42 s (28 atoms, 20 k-points, spin-polarised) on 4 vCPUs, summing to 1.8 min.", "r²SCAN single point, 14 runs (spin-polarised): from 8 s (28 atoms, 24 k-points, light settings) to 39 s (56 atoms, 36 k-points) on 16 vCPUs, summing to 5.2 min.", "r²SCAN relaxation, 4 runs (spin-polarised): from 27 s (28 atoms, 72 k-points, 2 steps) to 75 s (56 atoms, 16 k-points, 8 steps) on 16 vCPUs (AMD EPYC), summing to 3.3 min.", "PBE0 single point, 2 runs (56 atoms, spin-polarised): 56 s (4 k-points) and 2.1 min (2 k-points) on 32 vCPUs.", "PBE0 single point (28 atoms, 4 k-points, spin-polarised): 45 s on 16 vCPUs (AMD EPYC).", "PBEsol+U single point, 4 runs (spin-polarised): from 13 s (28 atoms, 6 k-points) to 27 s (56 atoms, 4 k-points) on 4 vCPUs (AMD EPYC), summing to 76 s.", "PBEsol+U search for the lowest filling of the orbitals (56 atoms, 4 k-points, spin-polarised, light settings): 98 s on 16 vCPUs (AMD EPYC).", "PBEsol+U search for the lowest filling of the orbitals (28 atoms, 6 k-points, spin-polarised, light settings): 1.7 min on 4 vCPUs (AMD EPYC).", "PBE0 single point (56 atoms, 2 k-points, spin-polarised): 16 min on 32 vCPUs (Intel Xeon).", "PBE0 single point (28 atoms, 4 k-points, spin-polarised): 4.8 min on 16 vCPUs (Intel Xeon).", "PBE0 relaxation (56 atoms, 2 k-points, spin-polarised, 8 steps): 6.2 min on 32 vCPUs (Intel Xeon).", "PBE0 relaxation (28 atoms, 4 k-points, spin-polarised, 7 steps): 2.6 min on 16 vCPUs (AMD EPYC).", "r²SCAN single point with band energies, 2 runs (56 atoms, 36 k-points, spin-polarised): 98 s (bands at 16 k-points) and 2.0 min (bands at 59 k-points) on 16 vCPUs.", "PBE0 single point with band energies (56 atoms, 4 k-points, bands at 1 k-point, spin-polarised): 2.4 min on 32 vCPUs (AMD EPYC).", "Together these used 21 vCPU-hours."]}}